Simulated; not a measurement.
{"film": "amorphous In–Ga–Zn oxide (In:Ga:Zn = 3:2:1)", "defect": "one H in an oxygen vacancy", "method": "Plane-wave PAW DFT in VASP 6.6.1, with the potentials In_d, Ga_d_GW, Zn, O and H, at 450 eV, in a periodic amorphous cell of about 72 metal atoms, made self-consistent at the one k-point (¼, ¼, ¼). Each run begins with a rough one in PBEsol, which in a charged cell gives a BRMIX warning, as it starts from neutral atoms. Every run is a single point at a structure that r²SCAN relaxed in our DFT code, in a cell that a learned potential had quenched. A defect's structure is a minimum from a search about one site. It needn't be the lowest there, nor its charge the stable one. The cell has one defect for about 100 O, and a uniform background cancels any charge. Its O are matched to the perfect film's by the least movement, which also names any vacant site, and a distance from the defect is from the nearest of that site and its H. r²SCAN and LAK are meta-GGAs, and HSE06 is a screened hybrid. A hyperfine coupling, as ESR or ENDOR sees it, is between the cell's one unpaired electron and a nucleus, with the atoms at rest, scalar relativity and no spin–orbit coupling. It has an isotropic (Fermi contact) part and a dipolar one, and its principal values include both. The core's polarisation is included for O, and left out for the metals. The nuclear g-factors are 5.586 for ¹H, −0.758 for ¹⁷O, 1.231 for ¹¹⁵In, 1.344 for ⁶⁹Ga and 0.350 for ⁶⁷Zn, from PySCF's table. An atom's spin is that within its own sphere, so the atoms' spins add up to less than one, and H's small sphere holds only about 37% of a neutral H atom's. The spread is the share of the atoms over which the spin lies, by the participation ratio of their spins' sizes. The pattern's standard deviation is that in field of all the ESR lines together, resolved splittings included, from the couplings of all the cell's In, Ga and H, taken as those isotopes, over all directions, at a g of 2 and in a much greater field. It isn't one line's width, and where one nucleus gives most of it, ESR may see separate lines. In, Ga and Zn count as bonded to O within 2.65, 2.35 and 2.5 Å, and to H within 2.45, 2.2 and 2.25, and H to O within 1.3.", "film's_making": "The film is modelled by 8 cubic, periodic and stoichiometric cells of 174 atoms, with no surface and no hydrogen of their own. A learned potential cooled each from a melt, at 10 K/ps from 1,900 to 700 K, at no pressure. r²SCAN relaxed the cells to zero pressure, though a cube keeps a shear stress of about 1 GPa, and aged them: it put a vacancy (neutral, and +2) or a proton at each O, or a hydride beside each metal atom, relaxed, undid that and relaxed again, and kept any form that was over 0.04 eV lower with no O–O or metal–metal bond. A wider search can still find lower ones. A sputtered or ALD film isn't made so, and its structure may differ.", "known_errors": "Such a form is almost never the stable one, and many sites have none. Of about 2,100, 99% lay over the mean of the two neighbouring charges in HSE06, and a neutral H atom by 1.7 to 3.2 eV. In eight small radicals in r²SCAN, each element's largest principal values were on average within 3% of those of PySCF with all electrons. In another, whose spin lies in a p orbital of O, r²SCAN's isotropic part there was 50% too large, and HSE06's 4%. At a Zn with spin in its d shell, the core's term that is left out can exceed the isotropic coupling. In six defects' cells in r²SCAN, four k-points moved the largest isotropic coupling by at most 3%, though in three the gap closed, so a larger cell, which wasn't tried, might not hold the electron so. LAK's and HSE06's values are at r²SCAN's structure, and would differ at their own. No second code has repeated a film.", "lab_check": "Against the largest principal values at ten nuclei, of interstitial Zn in ZnSe, H in CaF₂, muonium in MgO and the radicals ZnH, GaO and InO, HSE06's median miss was 5%, with eight within 30%, which passes our bars of 15% and three quarters. r²SCAN's was 5%, and LAK's 6%. But the only Ga and In among them, in GaO and InO, were 46 and 68% too small in HSE06, 30 and 44% in r²SCAN, and 10 and 12% in LAK. We found no measured coupling of a vacancy, or in a film.", "series": "Hyperfine couplings: single H atoms in oxygen vacancies in amorphous In–Ga–Zn oxide (In:Ga:Zn = 3:2:1)", "cell": {"name": "cell 2, site 113", "atoms_with_no_defect": "In36 Ga24 Zn12 O102", "side_Å": 13.08, "film's_density_g/cm³": 6.15}, "charge": "0", "hydrogen_is": "H on metal", "metals_about_the_vacant_site_in_the_perfect_film": "In2Ga2", "atoms_within_4_Å_of_the_defect_or_described_below,_by_their_numbers_in_this_cell,_xyz_in_Å": "the vacant site: -2.62 -0.69 1.43; H 173: 0.00 0.00 0.00; Ga 48: 0.47 1.04 1.17; In 19: -1.50 -0.89 -0.58; Zn 64: -3.90 -2.41 1.23; In 4: -1.65 -1.18 3.30; O 134: -0.47 2.29 0.06; O 98: -0.49 -2.23 0.58; O 106: -3.25 0.07 -0.71; O 118: -4.97 -0.96 1.96; O 90: 2.26 0.66 0.62; In 24: -4.58 0.71 0.67; O 136: -0.78 -0.11 -2.47; O 114: 0.19 -0.38 2.58; Ga 47: 2.47 -0.62 -0.80; O 147: 1.78 0.66 -2.07; In 27: -0.29 1.88 -2.17; O 107: 1.47 -1.92 -1.79; O 128: -2.23 2.21 2.32; O 125: -2.64 -3.74 0.87; In 2: 1.23 -2.20 1.89; O 101: -3.26 -2.40 4.05; O 166: -3.49 0.54 4.27; Ga 59: 0.97 -0.76 -3.19; O 165: 2.87 -1.95 0.57; O 96: 0.79 2.08 2.74; O 99: -4.60 -2.87 -0.63; O 104: -0.49 -3.06 3.14; Ga 57: -3.77 2.12 3.41; In 14: 0.11 -3.44 -1.15; O 110: -1.83 -2.56 -1.89; Ga 53: -0.96 -4.06 1.60; In 10: -4.89 -1.04 4.45; O 162: -5.15 2.10 2.09; Zn 70: -2.26 3.16 0.62; In 31: 6.16 -1.87 2.08; In 32: -4.30 1.16 -2.30", "about_this_form": ["This form is a separate and much higher structure, and not the next lower charge's form with one electron fewer.", "In r²SCAN this form's highest filled level lies over the conduction edge or within 0.3 eV of it, so in a larger cell the band may take its electrons."], "electrons": "one more than O²⁻, OH⁻, H⁻ and H₂ need", "energy_over_the_mean_of_the_two_neighbouring_charges'_forms_in_HSE06_in_dft,_which_is_positive_if_this_form_is_never_the_stable_one_eV": 2.15, "spin's_spread": {"r²SCAN": 0.074, "LAK": 0.058, "HSE06": 0.048}, "atom_with_the_most_spin_in_its_sphere": {"r²SCAN": "In 4", "LAK": "In 4", "HSE06": "In 4"}, "nuclei,_which_are_any_H_and_the_atoms_with_the_most_spin_or_contact_density": [{"nucleus": "¹H of atom 173", "neighbours_(and_how_many_O_each_metal_has)": "Ga at 1.63 Å (4 O), In at 1.84 Å (4 O); nearest O at 2.34 and 2.35 Å", "spin_in_s,_p_and_d": {"r²SCAN": "0.008 0.000 0.000", "LAK": "0.007 0.000 0.000", "HSE06": "0.007 0.000 0.000"}, "isotropic_coupling_MHz": {"r²SCAN": 30.6, "LAK": 26.3, "HSE06": 25.6}, "principal_values_MHz": {"r²SCAN": [29.5, 30.1, 32.1], "LAK": [25.2, 25.7, 28.0], "HSE06": [24.3, 24.9, 27.4]}}, {"nucleus": "¹¹⁵In of atom 4", "neighbours": "O at 2.13, 2.14, 2.15 and 2.21 Å; nearest metal Zn at 3.13 Å", "from_the_defect_Å": 2.16, "in_the_perfect_film": "O at 2.11, 2.12, 2.13, 2.14, 2.28 and 2.57 Å; nearest metal Zn at 3.15 Å", "moved_from_there_Å": 0.16, "spin_in_s,_p_and_d": {"r²SCAN": "0.104 0.052 0.005", "LAK": "0.117 0.062 0.004", "HSE06": "0.128 0.056 0.007"}, "isotropic_coupling_MHz": {"r²SCAN": 3254, "LAK": 3416, "HSE06": 3677}, "principal_values_MHz": {"r²SCAN": [3199, 3202, 3360], "LAK": [3351, 3356, 3543], "HSE06": [3614, 3619, 3799]}}, {"nucleus": "¹⁷O of atom 114", "neighbours_(and_how_many_O_each_metal_has)": "Ga at 2.03 Å (4 O), Zn at 2.03 Å (4 O), In at 2.13 Å (4 O), In at 2.20 Å (6 O)", "from_the_defect_Å": 2.61, "in_the_perfect_film": "Ga at 1.96 Å (5 O), Zn at 2.00 Å (4 O), In at 2.11 Å (6 O), In at 2.19 Å (6 O)", "moved_from_there_Å": 0.22, "spin_in_s,_p_and_d": {"r²SCAN": "0.005 0.041 0.000", "LAK": "0.006 0.047 0.000", "HSE06": "0.006 0.044 0.000"}, "isotropic_coupling_MHz": {"r²SCAN": -48.6, "LAK": -53.5, "HSE06": -54.9}, "principal_values_MHz": {"r²SCAN": [-40.3, -40.5, -64.8], "LAK": [-44.8, -45.0, -70.7], "HSE06": [-45.7, -46.0, -73.1]}}, {"nucleus": "¹⁷O of atom 101", "neighbours_(and_how_many_O_each_metal_has)": "Ga at 1.91 Å (4 O), In at 2.15 Å (4 O), In at 2.15 Å (6 O), Zn at 2.18 Å (5 O)", "from_the_defect_Å": 3.19, "in_the_perfect_film": "Ga at 1.91 Å (4 O), In at 2.14 Å (6 O), In at 2.16 Å (6 O), Zn at 2.18 Å (5 O)", "moved_from_there_Å": 0.05, "spin_in_s,_p_and_d": {"r²SCAN": "0.007 0.034 0.000", "LAK": "0.007 0.038 0.000", "HSE06": "0.009 0.037 0.000"}, "isotropic_coupling_MHz": {"r²SCAN": -66.9, "LAK": -68.2, "HSE06": -76.7}, "principal_values_MHz": {"r²SCAN": [-60.1, -60.3, -80.3], "LAK": [-61.1, -61.2, -82.2], "HSE06": [-69.0, -69.0, -92.0]}}, {"nucleus": "⁶⁷Zn of atom 64", "neighbours": "O at 1.87, 1.94, 2.05 and 2.14 Å; nearest metal Ga at 2.91 Å", "from_the_defect_Å": 2.15, "in_the_perfect_film": "O at 1.93, 2.05, 2.07, 2.10 and 2.12 Å; nearest metal Ga at 2.88 Å", "moved_from_there_Å": 0.09, "spin_in_s,_p_and_d": {"r²SCAN": "0.004 0.006 0.011", "LAK": "0.002 0.005 0.013", "HSE06": "0.005 0.007 0.010"}, "isotropic_coupling_MHz": {"r²SCAN": 16.7, "LAK": 11.0, "HSE06": 19.3}, "principal_values_MHz": {"r²SCAN": [13.3, 17.1, 19.5], "LAK": [7.2, 11.4, 14.4], "HSE06": [15.9, 19.5, 22.6]}}, {"nucleus": "¹¹⁵In of atom 31", "neighbours": "O at 2.05, 2.16, 2.19, 2.21, 2.36 and 2.60 Å; nearest metal Zn at 3.18 Å", "from_the_defect_Å": 4.51, "in_the_perfect_film": "O at 2.06, 2.06, 2.06, 2.18 and 2.44 Å; nearest metal Zn at 3.21 Å", "moved_from_there_Å": 0.27, "spin_in_s,_p_and_d": {"r²SCAN": "0.011 0.002 0.000", "LAK": "0.010 0.002 0.000", "HSE06": "0.011 0.002 0.000"}, "isotropic_coupling_MHz": {"r²SCAN": 353, "LAK": 289, "HSE06": 321}, "principal_values_MHz": {"r²SCAN": [351, 351, 358], "LAK": [287, 287, 294], "HSE06": [318, 318, 326]}}, {"nucleus": "¹¹⁵In of atom 24", "neighbours": "O at 2.03, 2.07, 2.14, 2.14 and 2.31 Å; nearest metal In at 3.02 Å", "from_the_defect_Å": 2.53, "in_the_perfect_film": "O at 2.10, 2.10, 2.17, 2.22, 2.25 and 2.45 Å; nearest metal Zn at 2.96 Å", "moved_from_there_Å": 0.28, "spin_in_s,_p_and_d": {"r²SCAN": "0.008 0.001 0.001", "LAK": "0.007 0.000 0.001", "HSE06": "0.008 0.001 0.001"}, "isotropic_coupling_MHz": {"r²SCAN": 246, "LAK": 196, "HSE06": 221}, "principal_values_MHz": {"r²SCAN": [244, 244, 250], "LAK": [193, 194, 200], "HSE06": [218, 218, 226]}}, {"nucleus": "¹¹⁵In of atom 32", "neighbours": "O at 2.12, 2.13, 2.15, 2.19, 2.36 and 2.53 Å; nearest metal In at 3.02 Å", "from_the_defect_Å": 4.49, "in_the_perfect_film": "O at 2.07, 2.10, 2.14, 2.32, 2.35 and 2.41 Å; nearest metal In at 3.08 Å", "moved_from_there_Å": 0.19, "spin_in_s,_p_and_d": {"r²SCAN": "0.006 0.001 0.000", "LAK": "0.005 0.001 0.000", "HSE06": "0.005 0.001 0.000"}, "isotropic_coupling_MHz": {"r²SCAN": 186, "LAK": 146, "HSE06": 152}, "principal_values_MHz": {"r²SCAN": [184, 184, 188], "LAK": [145, 145, 149], "HSE06": [150, 151, 155]}}], "ESR_pattern's_standard_deviation_mT": {"whole": {"r²SCAN": 339.0, "LAK": 353.7, "HSE06": 380.8}, "without_the_nucleus_that_adds_most": {"r²SCAN": 58.4, "LAK": 46.0, "HSE06": 50.6}}, "run_times": ["r²SCAN single point with spin, and hyperfine couplings, in VASP (174 atoms): 2,622 s on 16 vCPUs (AMD EPYC).", "LAK single point with spin, and hyperfine couplings, in VASP (174 atoms): 1,572 s on 16 vCPUs (Intel Xeon).", "HSE06 single point with spin, and hyperfine couplings, in VASP (174 atoms): 3,819 s on 32 vCPUs (Intel Xeon)."]}